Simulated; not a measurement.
{"formula": "NdCrS3", "space_group": "Pnma", "property": "vacancy", "of": {"defect": "Nd vacancy", "charge": 0}, "method": {"name": "r²SCAN supercell, relaxed in a fixed cell", "program": "our DFT code", "known_error": "In 25 pure metals the vacancy's energy was 0.3 eV from the measured one on average and up to 1.1 eV off, and five vacancies other than O's in compounds with a gap were 0.2 to 1.1 eV too low; no alloy or metallic compound was checked, and of magnetic compounds only two oxides, whose O vacancies were 0.3 and 0.9 eV too high."}, "notes": ["It is in an antiferromagnetic supercell of 80 atoms that repeats every 10.8 Å.", "The 4f electrons of Nd are held in the core, so a vacancy's electrons or holes can't change their number here. If they do in the real crystal, the vacancy takes less energy.", "In the compound the chemical potential of Nd is at most its element's, and wherever it is lower, the vacancy costs less by as much.", "This functional tends to spread holes that may really be localised, with a distortion and a deep level, and no starting structure was made to localise a single one.", "Only the neutral defect was calculated, though in a crystal with a gap a charged one may cost less.", "The remaining notes are on the crystal's structure and ground state.", "The measured crystal that matches it was made under high pressure, and may be only metastable at normal pressure.", "Nd is calculated as trivalent, with its 4f electrons held in the core, so their moment and levels are left out. Its PAW file is pslibrary's, regenerated with an added f projector that was set by agreement with VASP.", "r²SCAN can choose the wrong magnetic order, or give one to a crystal that really has none."], "caution": "The crystal's structure or ground state is in some doubt; see the notes after the results.", "structure": {"cell": {"a": 7.729, "b": 3.777, "c": 13.154}, "sites": [["Nd", "4c", 0.0907, 0.25, 0.171], ["Cr", "4c", 0.3452, 0.25, 0.9484], ["S", "4c", 0.1955, 0.25, 0.7899], ["S", "4c", 0.3374, 0.25, 0.5047], ["S", "4c", 0.4831, 0.25, 0.1097]], "relaxed_in": "r²SCAN", "starting_structure": "a measured one from the Crystallography Open Database"}, "values": {"formation_energy_with_its_atom_put_in_its_element_eV": 6.94, "the_same_with_no_atom_moved_eV": 7.56, "element_as": "double hcp Nd (space group P6_3/mmc)", "change_of_net_moment_without_4f_moments_muB": null}, "ground_state": {"method": "r²SCAN", "program": "our DFT code", "energy_above_hull_meV_per_atom": 0, "magnetic_order_without_4f_moments": "antiferromagnetic"}, "notes_on_the_results": {"notes": ["Relaxing moves the nearest atoms: 9 S by 0.06 Å outwards on average; 1 Cr by 0.07 Å inwards.", "It has no net moment in this cell, where both spins share an odd number of electrons equally, though a lone vacancy would have at least one unpaired. The crystal's gap in r²SCAN is 0.61 eV, and the vacancy leaves 3.0 holes in the valence band or near it. Electrons or holes crowd the band of so small a cell, and an estimate of that, 0.81 eV, has been taken off the energy. Even so, the vacancy's energy can lie 0.5 eV from a lone one's.", "A learned potential (PET-OMat) gave DFT its first guess. It also pushed the atoms around this vacancy to look for other minima, and the lowest that it reached in that way led DFT to a higher form. Eight further starting structures for DFT had a new bond between two of the vacancy's anions, or one anion moved into the empty site. Those gave no clearly lower form. Also relaxed: the same site from a pushed guess, 0.43 eV higher, but 0.12 eV lower without our estimates for crowded bands (its largest move is S's 0.76 Å and its shortest new contact is S–S at 2.11 Å); the same site from a starting structure with an anion in the empty site, 1.52 eV higher (its largest move is S's 0.62 Å and its shortest new contact is S–S at 2.17 Å); the same site from a starting structure with an anion in the empty site, 1.69 eV higher (its largest move is S's 0.99 Å and its shortest new contact is S–S at 2.14 Å); the same site from a starting structure with an anion in the empty site, 2.95 eV higher.", "The remaining notes are on the crystal's structure and ground state.", "Against the structure on which the magnetic orders were first compared, the lowest one's relaxation strains the crystal by up to 1.1% and shifts atoms by up to 0.05 Å.", "Without a U, the gap in r²SCAN of a compound with moments on an open d shell can be several times too narrow."]}, "run_times": {"this_property": ["The learned potential PET-OMat, relaxations of a supercell with a vacancy (79 atoms, 1 defect position): 38 s on 16 vCPUs (AMD EPYC).", "Our DFT code, r²SCAN relaxation in a fixed cell, 11 runs (8 k-points, spin-polarised): from 69 s (79 atoms, 5 steps) to 5.3 min (79 atoms, 17 steps) on 16 vCPUs (AMD EPYC), summing to 31 min.", "Our DFT code, r²SCAN single point, 14 runs (spin-polarised): from 24 s (20 atoms, 128 k-points) to 3.5 min (79 atoms, 32 k-points) on 16 vCPUs (AMD EPYC), summing to 19 min.", "Our DFT code, r²SCAN single point (20 atoms, 32 k-points, spin-polarised): 37 s on 4 vCPUs (AMD EPYC).", "Together these used 13 vCPU-hours.", "Its runs, timed or not, include those on the perfect crystal, but not any shared ones behind its element's energy."]}}